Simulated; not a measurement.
{"formula": "CaSnSiO5", "space_group": "C2/c", "property": "relaxed structure and ground state", "method": {"name": "HSEsol", "program": "dft", "in_general": "The crystal is relaxed with density functional theory in a plane-wave PAW code, using HSEsol, a hybrid of PBEsol with a quarter of exact exchange at short range, with spin. DFT starts from a learned potential's guess (PET-MAD or PET-OMat) where that lies near the starting structure, and from the starting structure too where the guess goes far. A few collinear magnetic orders are tried wherever a moment survives, and the relaxation keeps the starting symmetry unless such an order lowers it. All this is at 0 K, for perfectly ordered crystals, without zero-point energy, spin–orbit coupling, a Hubbard U or long-range dispersion forces. Here r²SCAN relaxes each crystal first and searches its magnetic orders. HSEsol then relaxes it again on a coarser k-mesh, and its energy is corrected to the usual mesh by the change that r²SCAN shows between the two. In HSE06, where we tested it, that leaves an error of about 2 meV per atom in an insulator, and up to 20 in a metal. Where both functionals give a crystal no moments and a gap of over 0.15 eV, and r²SCAN shows that the coarser mesh displaces its structure, that is corrected in the same way.", "caveats": ["HSEsol keeps HSE06's screening length, which HSE06's authors chose partly by its agreement with 13 solids' measured band gaps, and this crystal may have been among them."]}, "structure": {"cell": {"a": 6.646, "b": 8.835, "c": 7.131, "beta": 113.52}, "sites": [["Ca", "4e", 0, 0.3368, 0.25], ["Sn", "4a", 0, 0, 0], ["Si", "4e", 0, 0.6814, 0.25], ["O", "4e", 0, 0.0873, 0.25], ["O", "8f", 0.1094, 0.2127, 0.6278], ["O", "8f", 0.1756, 0.4337, 0.9123]], "relaxed_in": "HSEsol", "starting_structure": "a measured one from the Crystallography Open Database", "before_relaxation": {"space_group": "C2/c", "cell": {"a": 6.668, "b": 8.89, "c": 7.152, "beta": 113.36}, "sites": [["Ca", "4e", 0, 0.3372, 0.25], ["Sn", "4a", 0, 0, 0], ["Si", "4e", 0, 0.6815, 0.25], ["O", "4e", 0, 0.087, 0.25], ["O", "8f", 0.112, 0.2116, 0.63], ["O", "8f", 0.176, 0.4321, 0.9147]]}}, "values": {"volume_Å3_per_atom": 12.0, "density_g_per_cm3": 4.62, "formation_energy_eV_per_atom": -2.682, "band_gap_eV": 5.46, "least_direct_gap_eV": 5.57, "magnetic_order": "none"}, "measured": ["Measured at an unlisted temperature: a = 6.668 Å, b = 8.890 Å, c = 7.152 Å and β = 113.36° (Rath et al., American Mineralogist 88, 293, 2003; COD 9002892). The relaxed volume is 1.4% smaller. In the measured cell, the relaxed fractional coordinates put every atom within 0.03 Å of its measured place."], "notes_on_the_results": {"notes": ["Relaxed CaSnSiO₅: space group C2/c, 16 atoms in the primitive cell, 12.00 Å³ per atom, 4.62 g/cm³", "Neighbours: Ca has 9 O (5 at 2.20 to 2.43, 2 at 2.73 and 2 at 3.18 Å) and 1 Si at 3.04 Å [2 more O at 3.70 Å]. Sn has 6 O (2 at 1.94, 2 at 2.07 and 2 at 2.09 Å) [SnO₆ octahedron, angles 85 to 95°]. Si has 4 O at 1.63 Å [SiO₄ tetrahedron, angles 103 to 113°]. O1 has 2 Sn at 1.94 Å (133° apart) and 1 Ca at 2.20 Å. O2 has 1 Si at 1.63 Å, 1 Sn at 2.09 Å (Si–O–Sn 127°) and 2 Ca at 2.43 and 2.73 Å. O3 has 1 Si at 1.63 Å, 1 Sn at 2.07 Å (Si–O–Sn 139°) and 2 Ca at 2.39 and 3.18 Å. The shortest Sn–Si distance is 3.33 Å, Ca–Sn 3.40 Å, Sn–Sn 3.57 Å and Si–Si 3.97 Å.", "Formation energy: −2.682 eV per atom, from fcc Ca (space group Fm-3m), grey Sn (space group Fd-3m), Si (space group Fd-3m) and O₂ molecules.", "Magnetism: no moments.", "r²SCAN had relaxed the crystal to 12.25 Å³ per atom.", "Band gap (HSEsol): 5.46 eV, indirect, from the zone-boundary point k = (0.5, 0.5, 0) to Γ. The least direct gap is 5.57 eV, at Γ. On this structure r²SCAN's gap is 4.48 eV, and its least direct gap is 4.55 eV. Here k is in the reciprocal axes of the conventional cell."]}, "run_times": {"this_calculation": ["r²SCAN single point, 2 runs (16 atoms): 5 s (18 k-points) and 13 s (48 k-points, spin-polarised) on 4 vCPUs (AMD EPYC).", "r²SCAN single point, 2 runs (16 atoms, 245 k-points): 12 to 32 s each on 16 vCPUs.", "r²SCAN relaxation (16 atoms, 48 k-points, 5 steps): 9 s on 16 vCPUs (AMD EPYC).", "HSEsol relaxation (16 atoms, 18 k-points, 5 steps): 64 s on 16 vCPUs (AMD EPYC).", "r²SCAN single point with band energies (16 atoms, 48 k-points, bands at 105 k-points): 5 s on 16 vCPUs (AMD EPYC).", "r²SCAN single point with band energies (16 atoms, 48 k-points, bands at 27 k-points): 8 s on 4 vCPUs (AMD EPYC).", "HSEsol single point with band energies (16 atoms, 30 k-points, bands at 1 k-point): 26 s on 16 vCPUs (AMD EPYC).", "Together these used 41 vCPU-minutes."]}}